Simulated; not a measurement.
{"formula": "Nd3Pt7Sb4", "space_group": "C2/m", "property": "Bader charges", "method": {"name": "r²SCAN, with Bader's analysis of the density", "program": "our DFT code", "known_error": "In our tests on ten compounds of lanthanides with 4f in the core, our DFT code's charge on the lanthanide was 0.03 to 0.08 e higher than VASP's, and no other element's differed by more."}, "notes": ["Sites are numbered by element in the order of the structure's list, and are given only where an element's atoms differ by 0.05 e or more.", "A Bader charge is not an oxidation state: in a salt it's usually smaller, and in an alloy it also counts how the atoms share the space.", "Our own script averages the atoms' charges, and gives any maximum of the density on a bond between two like atoms of a non-metal or metalloid to those atoms.", "Electrons between the atoms, as in an electride, count as an atom's unless the density has a maximum there.", "The values leave out spin–orbit coupling.", "The remaining notes are on the crystal's structure and ground state.", "Nd is calculated as trivalent, with its 4f electrons held in the core, so their moment and levels are left out. Its PAW file is pslibrary's, regenerated with an added f projector that was set by agreement with VASP.", "The ground state's values with spin–orbit coupling are our DFT code's without it, plus the changes that VASP finds in r²SCAN, since our DFT code can't add it with our PAW files that hold 4f electrons in the core."], "structure": {"cell": {"a": 16.662, "b": 4.308, "c": 10.453, "beta": 128.74}, "sites": [["Nd", "2a", 0, 0, 0], ["Nd", "4i", 0.3285, 0, 0.3162], ["Pt", "2c", 0, 0, 0.5], ["Pt", "4i", 0.1233, 0, 0.8466], ["Pt", "4i", 0.3288, 0, 0.7264], ["Pt", "4i", 0.4848, 0, 0.6798], ["Sb", "4i", 0.1379, 0, 0.4075], ["Sb", "4i", 0.3278, 0, 0.9736]], "relaxed_in": "r²SCAN", "starting_structure": "a measured one from the Crystallography Open Database"}, "values": {"mean_charges_e": {"Nd": 1.7, "Pt": -0.9, "Sb": 0.31}, "charges_of_unlike_sites_e": {"Pt1": -0.64, "Pt2": -0.94, "Pt3": -1.17, "Pt4": -0.72}, "mean_basin_volumes_Å3": {"Nd": 18.7, "Pt": 21.9, "Sb": 20.9}}, "ground_state": {"method": "r²SCAN", "program": "our DFT code", "energy_above_hull_meV_per_atom": 19, "magnetic_order_without_4f_moments": "none"}, "run_times": {"this_property": ["Our DFT code, r²SCAN single point with Bader charges (14 atoms, 288 k-points): 32 s on 16 vCPUs (AMD EPYC)."]}}